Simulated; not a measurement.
{"formula": "HoRhGe", "space_group": "Pnma", "property": "Bader charges", "method": {"name": "r²SCAN, with Bader's analysis of the density", "program": "our DFT code", "known_error": "In our tests on ten compounds of lanthanides with 4f in the core, our DFT code's charge on the lanthanide was 0.03 to 0.08 e higher than VASP's, and no other element's differed by more."}, "notes": ["A Bader charge is not an oxidation state: in a salt it's usually smaller, and in an alloy it also counts how the atoms share the space.", "Our own script averages the atoms' charges, and gives any maximum of the density on a bond between two like atoms of a non-metal or metalloid to those atoms.", "Electrons between the atoms, as in an electride, count as an atom's unless the density has a maximum there.", "The remaining notes are on the crystal's structure and ground state.", "Ho is calculated as trivalent, with its 4f electrons held in the core, so their moment and levels are left out. Its PAW file is pslibrary's, regenerated with an added f projector that was set by agreement with VASP."], "structure": {"cell": {"a": 6.877, "b": 4.278, "c": 7.493}, "sites": [["Ho", "4c", 0.0021, 0.25, 0.1964], ["Rh", "4c", 0.1549, 0.25, 0.5679], ["Ge", "4c", 0.2883, 0.25, 0.8953]], "relaxed_in": "r²SCAN", "starting_structure": "a calculated one from the Materials Project"}, "values": {"mean_charges_e": {"Ho": 1.59, "Rh": -1.05, "Ge": -0.53}, "mean_basin_volumes_Å3": {"Ho": 15.7, "Rh": 20.8, "Ge": 18.6}}, "ground_state": {"method": "r²SCAN", "program": "our DFT code", "energy_above_hull_meV_per_atom": 0, "magnetic_order_without_4f_moments": "none"}, "run_times": {"this_property": ["Our DFT code, r²SCAN single point with Bader charges (12 atoms, 400 k-points): 57 s on 4 vCPUs (AMD EPYC)."]}}